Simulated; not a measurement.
{"formula": "C10H14N3NaO5S", "space_group": "P-1", "property": "Bader charges", "method": {"name": "r²SCAN+rVV10, with Bader's analysis of the density", "program": "our DFT code", "known_error": "In our tests on over 100 crystals, our DFT code's and VASP's mean charges of an element differed by 0.01 e in the median, and by about 0.3 e at most, in perchlorates, where our DFT code's match a calculation with all the electrons."}, "notes": ["Sites are numbered by element in the order of the structure's list, and are given only where an element's atoms differ by 0.05 e or more.", "A Bader charge is not an oxidation state: in a salt it's usually smaller, and in an alloy it also counts how the atoms share the space.", "Our own script averages the atoms' charges, and gives any maximum of the density on a bond between two like atoms of a non-metal or metalloid to those atoms.", "The remaining notes are on the crystal's structure and ground state.", "The gap in r²SCAN+rVV10 is typically 20 to 30% too narrow, by our tests."], "values": {"mean_charges_e": {"Na": 0.88, "C": 0.42, "O": -1.26, "N": -1.01, "H": 0.31, "S": -0.16}, "charges_of_unlike_sites_e": {"C1": -0.04, "C2": 0.66, "C3": -0.02, "C4": 0.01, "C5": 0.88, "C6": 1.77, "C7": 0.54, "C8": -0.03, "C9": 0.45, "C10": -0.01, "O1": -1.27, "O2": -1.29, "O3": -1.29, "O4": -1.28, "O5": -1.16, "N1": -0.82, "N2": -0.89, "N3": -1.31, "H1": 0.06, "H2": 0.52, "H3": 0.06, "H4": 0.63, "H5": 0.07, "H6": 0.59, "H7": 0.05, "H8": 0.63, "H9": 0.45, "H10": 0.62, "H11": 0.07, "H12": 0.05, "H13": 0.06, "H14": 0.53}, "mean_basin_volumes_Å3": {"Na": 8.6, "C": 8.8, "O": 17.1, "N": 13.8, "H": 4.2, "S": 31.7}}, "structure": {"cell": {"a": 6.65, "b": 7.453, "c": 13.96, "alpha": 97.75, "beta": 93.67, "gamma": 112.21}, "sites": [["Na", "1a", 0, 0, 0], ["Na", "1c", 0, 0.5, 0], ["C", "2i", 0.0904, 0.2943, 0.4868], ["C", "2i", 0.1115, 0.156, 0.6394], ["C", "2i", 0.1714, 0.343, 0.4011], ["C", "2i", 0.192, 0.2127, 0.5496], ["C", "2i", 0.2637, 0.823, 0.2013], ["C", "2i", 0.294, 0.5536, 0.8187], ["C", "2i", 0.3599, 0.3149, 0.3763], ["C", "2i", 0.375, 0.1797, 0.5221], ["C", "2i", 0.3722, 0.6485, 0.731], ["C", "2i", 0.46, 0.2306, 0.437], ["O", "2i", 0.1367, 0.9463, 0.8503], ["O", "2i", 0.1352, 0.5819, 0.851], ["O", "2i", 0.2302, 0.3313, 0.0159], ["O", "2i", 0.3872, 0.4507, 0.8511], ["O", "2i", 0.4327, 0.3731, 0.2928], ["N", "2i", 0.0477, 0.8062, 0.3282], ["N", "2i", 0.1097, 0.8704, 0.2438], ["N", "2i", 0.3586, 0.7265, 0.2484], ["H", "2i", 0.0547, 0.683, 0.4939], ["H", "2i", 0.0303, 0.9432, 0.2092], ["H", "2i", 0.091, 0.4022, 0.3512], ["H", "2i", 0.1193, 0.8076, 0.8445], ["H", "2i", 0.192, 0.08, 0.6794], ["H", "2i", 0.2942, 0.0203, 0.8692], ["H", "2i", 0.2412, 0.575, 0.67], ["H", "2i", 0.2947, 0.3671, 0.956], ["H", "2i", 0.2918, 0.6745, 0.307], ["H", "2i", 0.3516, 0.3929, 0.0679], ["H", "2i", 0.3989, 0.8043, 0.747], ["H", "2i", 0.3973, 0.7961, 0.5816], ["H", "2i", 0.454, 0.1142, 0.5688], ["H", "2i", 0.4502, 0.6611, 0.2133], ["S", "2i", 0.3345, 0.8914, 0.0928]], "relaxed_in": "r²SCAN+rVV10", "starting_structure": "a measured one from the Crystallography Open Database"}, "ground_state": {"method": "r²SCAN+rVV10", "program": "our DFT code", "energy_above_hull_meV_per_atom": 175, "magnetic_order": "none"}, "run_times": {"this_property": ["Our DFT code, r²SCAN+rVV10 single point with Bader charges (68 atoms, 80 k-points): 48 s on 16 vCPUs (AMD EPYC)."]}}